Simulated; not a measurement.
{"formula": "K3UO2F5", "space_group": "I4_1/a", "property": "orbital make-up of the electronic states", "method": {"name": "r²SCAN, with Löwdin's projections of the states", "program": "our DFT code", "known_error": "In our tests on 61 crystals, our DFT code and VASP agreed within 0.05 eV on a centre and 1 point on a share nine times in ten, but another choice of orbitals often changes a share by 10 to 60% of itself, and typically moves a centre by 0.1 eV, or by 0.3 for an early metal's d and 0.7 for a metal's p."}, "notes": ["Our DFT code projects the states on free atoms' orbitals, made orthogonal by Löwdin's method, and our own script averages over energy, so counts and shares are approximate.", "A shell's centre is the mean energy of the middle 80% of its filled states, over all its element's atoms, and its marks are the means around their 10% and 90% points. Its count includes its share of the bonds, so a formally empty shell has one too.", "What a shell has below the lowest energy that is counted, as in the 2s bands of N, O and F, is left out, so its count can be short.", "Energies are from the valence-band top, and states are counted down to −12 eV, or −17 for K 3p. A shell may have gaps between its marks, so its centre is a mean and needn't be a level. Weight in a distant band can pull a mark far out, and the centre too.", "In reality the 5f states of U are much changed by spin–orbit coupling and by correlation, which are left out, so their figures are only a rough guide.", "The shares of the highest filled and the lowest empty state are means over any states that are degenerate with them. Those within 0.3 eV can differ, since a flatter band nearby can outweigh that state.", "The rest of the states lies in shells that aren't named, such as most elements' outer s, or in no orbital, as between the atoms. Most metals' empty p shells aren't projected on, so their neighbours' counts and shares take in part of that weight.", "The d shell of U is wide enough to take in part of the neighbours' states, so its weight in the filled states can be too high.", "The remaining notes are on the crystal's structure and ground state.", "Where empty 5f levels set the gap, that in r²SCAN can be far narrower than a hybrid functional's, and we haven't tested it against measurement.", "With spin–orbit coupling a gap in r²SCAN is usually too narrow, so it needn't be nearer the real one than the gap without."], "caution": "The crystal's structure or ground state is in some doubt; see the notes after the results.", "structure": {"origin_choice": 2, "cell": {"a": 9.123, "c": 18.076}, "sites": [["K", "4a", 0, 0.25, 0.125], ["K", "4b", 0, 0.25, 0.625], ["K", "16f", 0.2127, 0.0144, 0.4861], ["U", "8e", 0, 0.25, 0.3534], ["O", "16f", 0.0479, 0.444, 0.8971], ["F", "8e", 0, 0.25, 0.4799], ["F", "16f", 0.019, 0.3951, 0.253], ["F", "16f", 0.0587, 0.4801, 0.3932]], "relaxed_in": "r²SCAN", "starting_structure": "a measured one from the Crystallography Open Database"}, "values": {"filled_shells": {"K 3p": {"electrons_per_atom": 6.0, "centre_eV": -10.44, "lower_mark_eV": -10.6, "upper_mark_eV": -10.1}, "U 6d": {"electrons_per_atom": 1.6, "centre_eV": -2.92, "lower_mark_eV": -3.2, "upper_mark_eV": -2.0}, "U 5f": {"electrons_per_atom": 2.5, "centre_eV": -1.48, "lower_mark_eV": -2.5, "upper_mark_eV": 0.0}, "O 2p": {"electrons_per_atom": 4.5, "centre_eV": -1.7, "lower_mark_eV": -3.4, "upper_mark_eV": -0.6}, "F 2p": {"electrons_per_atom": 5.6, "centre_eV": -1.98, "lower_mark_eV": -3.1, "upper_mark_eV": -1.0}}, "shares_within_0.3_eV_of_the_valence_band_top_percent": {"U 5f": 38, "O 2p": 34, "F 2p": 18, "the rest": 11}, "shares_within_0.3_eV_of_the_conduction_band_bottom_percent": {"U 5f": 96, "F 2p": 3, "the rest": 1}, "shares_of_the_highest_filled_state_percent": {"U 5f": 38, "O 2p": 33, "F 2p": 19, "the rest": 10}, "shares_of_the_lowest_empty_state_percent": {"U 5f": 96, "F 2p": 3, "the rest": 1}}, "ground_state": {"method": "r²SCAN", "program": "our DFT code", "energy_above_hull_meV_per_atom": 0, "magnetic_order": "none"}, "notes_on_the_results": {"notes": ["The highest energy at which K 3p holds most of the states is −10.03 eV, and the next band begins 6.65 eV above that.", "The remaining notes are on the crystal's structure and ground state.", "The ground state's band edges weren't searched for again with spin–orbit coupling, so its gap with that may be too wide."]}, "run_times": {"this_property": ["Our DFT code, r²SCAN single point with density of states (44 atoms, 3×3×3 k-mesh, 7×7×7 k-mesh for the density of states): 1.9 min on 16 vCPUs (AMD EPYC)."]}}